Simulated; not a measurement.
{"formula": "ZnAl2Se2S2", "space_group": "C2", "property": "Bader charges", "method": {"name": "r²SCAN, with Bader's analysis of the density", "program": "our DFT code", "known_error": "In our tests on over 100 crystals, our DFT code's and VASP's mean charges of an element differed by 0.01 e in the median, and by about 0.3 e at most, in perchlorates, where our DFT code's match a calculation with all the electrons."}, "notes": ["A Bader charge is not an oxidation state: in a salt it's usually smaller, and in an alloy it also counts how the atoms share the space.", "Our own script averages the atoms' charges, and gives any maximum of the density on a bond between two like atoms of a non-metal or metalloid to those atoms.", "The remaining notes are on the crystal's structure and ground state.", "The gap in r²SCAN is typically 20 to 30% too narrow, by our tests."], "caution": "The crystal's structure or ground state is in some doubt; see the notes after the results.", "structure": {"cell": {"a": 7.628, "b": 10.602, "c": 5.439, "beta": 134.18}, "sites": [["Zn", "2a", 0, 0, 0], ["Al", "2a", 0, 0.4998, 0], ["Al", "2b", 0, 0.7402, 0.5], ["Se", "4c", 0.2345, 0.3641, 0.4903], ["S", "4c", 0.2372, 0.624, 0.9884]], "relaxed_in": "r²SCAN", "starting_structure": "a calculated one from the Materials Project"}, "values": {"mean_charges_e": {"Zn": 0.91, "Al": 2.29, "Se": -1.32, "S": -1.42}, "mean_basin_volumes_Å3": {"Zn": 14.0, "Al": 5.7, "Se": 34.7, "S": 31.4}}, "ground_state": {"method": "r²SCAN", "program": "our DFT code", "energy_above_hull_meV_per_atom": 9, "magnetic_order": "none"}, "notes_on_the_results": {"notes": ["The remaining notes are on the crystal's structure and ground state.", "Learned potentials relaxed some other structures of this formula and put them higher, and DFT didn't calculate them, so one may still be lower."]}, "run_times": {"this_property": ["Our DFT code, r²SCAN single point with Bader charges (7 atoms, 245 k-points): 20 s on 4 vCPUs (AMD EPYC)."]}}